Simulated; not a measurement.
{"formula": "La9Ni5O19", "space_group": "Fmm2", "property": "orbital make-up of the electronic states", "method": {"name": "r²SCAN+U (U = 2.4 eV on Ni), with Löwdin's projections of the states", "program": "our DFT code", "known_error": "In our tests on eleven compounds of Cr to Ni, VASP's U, which acts on other orbitals than our DFT code's, gave the d states 1 to 9 points more of the valence edge, in one made the lowest empty state another band's, and moved the d states' centre up by up to 0.4 eV and the anion's p down by up to 0.6 in the five where those were compared, while another choice of orbitals often changes a share by 10 to 60% of itself."}, "notes": ["Our DFT code projects the states on free atoms' orbitals, made orthogonal by Löwdin's method, and our own script averages over energy, so counts and shares are approximate.", "A shell's centre is the mean energy of the middle 80% of its filled states, over all its element's atoms, and its marks are the means around their 10% and 90% points. Its count includes its share of the bonds, so a formally empty shell has one too.", "What a shell has below the lowest energy that is counted, as in the 2s bands of N, O and F, is left out, so its count can be short.", "Energies are from the valence-band top, and states are counted down to −12 eV. A shell may have gaps between its marks, so its centre is a mean and needn't be a level. Weight in a distant band can pull a mark far out, and the centre too.", "The U lowers the filled states of the shell that it acts on and raises the empty ones, so these figures depend on its size.", "The shares of the highest filled and the lowest empty state are means over any states that are degenerate with them. Those within 0.3 eV can differ, since a flatter band nearby can outweigh that state.", "The rest of the states lies in shells that aren't named, such as most elements' outer s, or in no orbital, as between the atoms. Most metals' empty p shells aren't projected on, so their neighbours' counts and shares take in part of that weight.", "The d shell of La is wide enough to take in part of the neighbours' states, so its weight in the filled states can be too high.", "The f shell of La is empty in the free atom, so its count is mixed in from other states, and its weight in the filled states depends much on the projection.", "The remaining notes are on the crystal's structure and ground state.", "In our tests on oxides of divalent Mn or Ni, the gap in r²SCAN with a U was mostly too narrow, by up to 1.8 eV.", "r²SCAN+U can choose the wrong magnetic order, or give one to a crystal that really has none."], "caution": "The crystal's structure or ground state is in some doubt; see the notes after the results.", "structure": {"cell": {"a": 5.441, "b": 27.926, "c": 12.404}, "sites": [["La", "4a", 0, 0, 0], ["La", "8c", 0, 0.0906, 0.4573], ["La", "8c", 0, 0.1042, 0.7362], ["La", "8c", 0, 0.1993, 0.2372], ["La", "8c", 0, 0.2018, 0.9632], ["Ni", "4a", 0, 0, 0.6105], ["Ni", "8c", 0, 0.0986, 0.1069], ["Ni", "8c", 0, 0.199, 0.5946], ["O", "4a", 0, 0, 0.4477], ["O", "8b", 0.25, 0.25, 0.1097], ["O", "8c", 0, 0.0825, 0.9209], ["O", "8c", 0, 0.1149, 0.2755], ["O", "8c", 0, 0.1908, 0.7749], ["O", "8c", 0, 0.2118, 0.4216], ["O", "16e", 0.2335, 0.0497, 0.617], ["O", "16e", 0.2488, 0.1475, 0.581]], "relaxed_in": "r²SCAN+U (U = 2.4 eV on Ni)", "starting_structure": "a calculated one from the Materials Project"}, "values": {"filled_shells": {"La 5d": {"electrons_per_atom": 1.2, "centre_eV": -3.12, "lower_mark_eV": -4.8, "upper_mark_eV": -1.6}, "La 4f": {"electrons_per_atom": 0.2, "centre_eV": -2.27, "lower_mark_eV": -4.2, "upper_mark_eV": -1.1}, "Ni 3d": {"electrons_per_atom": 8.2, "centre_eV": -3.17, "lower_mark_eV": -5.4, "upper_mark_eV": -1.0}, "O 2p": {"electrons_per_atom": 4.9, "centre_eV": -2.67, "lower_mark_eV": -4.9, "upper_mark_eV": -1.1}}, "shares_within_0.3_eV_of_the_valence_band_top_percent": {"O 2p": 64, "Ni 3d": 31, "La 4f": 1, "La 5d": 1, "the rest": 3}, "shares_within_0.3_eV_of_the_conduction_band_bottom_percent": {"O 2p": 53, "Ni 3d": 37, "La 5d": 2, "La 4f": 1, "the rest": 7}, "shares_of_the_highest_filled_state_percent": {"O 2p": 69, "Ni 3d": 27, "La 4f": 1, "the rest": 3}, "shares_of_the_lowest_empty_state_percent": {"O 2p": 53, "Ni 3d": 36, "La 5d": 2, "La 4f": 2, "the rest": 8}}, "ground_state": {"method": "r²SCAN+U", "program": "our DFT code", "energy_above_hull_meV_per_atom": 66, "magnetic_order": "antiferromagnetic"}, "notes_on_the_results": {"notes": ["The remaining notes are on the crystal's structure and ground state.", "Against the structure on which the magnetic orders were first compared, the lowest one's relaxation shifts atoms by up to 0.07 Å.", "The electrons with a U may settle in several states, and this is the lowest that a search found in this cell."]}, "run_times": {"this_property": ["Our DFT code, r²SCAN+U single point with density of states (66 atoms, 54 k-points, 250-point k-mesh for the density of states, spin-polarised): 13 min on 16 vCPUs (AMD EPYC)."]}}